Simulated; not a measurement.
{"formula": "Li3Ag3CuF8", "space_group": "C2/m", "property": "magnetic ground state among collinear orders", "method": {"name": "r²SCAN", "program": "dft", "known_error": "On insulators without a U in our tests, it told rightly whether a magnet has a net moment or is an antiferromagnet in 124 of 135, missed measured ordered moments by 0.4 μB on average, and gave an order to 9 of 22 that really have none. Its competing phases and elements may have used any of our builds. Put on one zero, their energies agreed within 0.13 meV per atom in nine of ten, but about one magnetic run in fifty ended in another state."}, "notes": ["The moments are spins alone, and a site's is that within a sphere whose radius is about 0.4 of its atom's shortest bond.", "A label such as F2 counts that element's sites, in the structure's order."], "caution": "Some of these results are doubtful; see the notes after them.", "values": {"magnetic_order": "antiferromagnetic", "kind_of_order_is_decided_in_this_method": false, "net_moment_μB_per_formula_unit": 0.0, "site_moments_μB": {"Cu": [0.76, -0.76], "F2": [0.07, -0.07]}, "list_of_orders": [{"order": "the ground state's order (spins opposed in half of the Cu–Cu pairs at 5.88 Å, half at 6.64 Å and all at 7.12 Å)", "energy_meV_per_magnetic_atom": -0.4}, {"order": "spins opposed in all of the Cu–Cu pairs at 5.88 Å, all at 6.64 Å and none at 7.12 Å", "energy_meV_per_magnetic_atom": -0.4}, {"order": "spins opposed in half of the Cu–Cu pairs at 5.88 Å, half at 6.64 Å and none at 7.12 Å", "energy_meV_per_magnetic_atom": -0.4}, {"order": "spins opposed in all of the Cu–Cu pairs at 5.88 Å, none at 6.64 Å and all at 7.12 Å", "energy_meV_per_magnetic_atom": -0.3}, {"order": "parallel spins", "energy_meV_per_magnetic_atom": 0}]}, "structure": {"cell": {"a": 10.112, "b": 6.005, "c": 7.121, "beta": 124.86}, "sites": [["Li", "2a", 0, 0, 0], ["Li", "4e", 0.25, 0.25, 0], ["Ag", "2d", 0, 0.5, 0.5], ["Ag", "4f", 0.25, 0.25, 0.5], ["Cu", "2b", 0, 0.5, 0], ["F", "4i", 0.2441, 0, 0.1823], ["F", "4i", 0.274, 0, 0.8188], ["F", "8j", 0.0079, 0.2429, 0.8098]], "relaxed_in": "r²SCAN", "starting_structure": "a calculated one from the Alexandria database"}, "ground_state": {"method": "r²SCAN", "program": "dft", "energy_above_hull_meV_per_atom": 42}, "notes_on_the_results": {"notes": ["By their coarse meshes of k-points, the list's energies can be several meV off.", "The lowest orders that were compared lie within 1 meV per magnetic atom of each other, so in this method the crystal would order only below about 10 K, if at all, unless other pairs of spins couple more strongly.", "The magnetic order is undecided, since the lowest states are too close to rank with confidence. One of them has a net moment of 1.0 μB per formula unit, and the values are for another. Spins are opposed in half of the Cu–Cu pairs at 5.88 Å and in all at 6.00 Å. The spins form alternating (1 1 −1) layers, 4.6 Å apart.", "This is the lowest state found from seven collinear starts. The list's distances and energies, per Cu, are from rougher runs with fewer k-points, on the structure relaxed from parallel spins. With the full k-points, and relaxed only where that promised a gain, this state lies 0.4 meV per Cu below parallel spins. Relaxing this order promised next to no gain, so its structure is the one to which the parallel start relaxed. The gap depends on the order: in r²SCAN and on the same k-points, another state, with a net moment of 1.0 μB per formula unit, has a gap that is 0.17 eV narrower. The list leaves out further states, from 0.0 up.", "Without a U, the gap in r²SCAN of a compound with moments on an open d shell can be several times too narrow."]}}